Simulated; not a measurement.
{"fragment": "AlCl2", "formula": "AlCl2", "face": "Rh(111)", "about": "Part of a network of reactions for the thermal atomic layer deposition of Rh on itself. The slab was cut from the crystal at rev-vdW-DF2's lattice (a = 3.811 Å), and is 6.6 Å thick, with its lowest 50% of atoms held. In rev-vdW-DF2's tests of this slab with Cl, CO and an adatom, a finer k-mesh than the energies' moved an energy of adsorption by up to 0.01 eV (0.6%), a wider cell (where the site was the same) by 0.04 eV (2.1%), and more held layers by 0.06 eV (3.0%), where the percentages are of those energies' mean size. The clean slab has no moment in rev-vdW-DF2, but r²SCAN+rVV10 has a magnetic state that is 3 meV an atom lower, which isn't used.", "method": "Plane-wave PAW DFT. rev-vdW-DF2 made the structures and vibrations, from starts that learned potentials proposed, and r²SCAN+rVV10, optB88-vdW and RPBE are single points on those structures. optB88-vdW is close kin to rev-vdW-DF2, so their agreement shows little, and RPBE has no dispersion, so it binds large fragments too weakly. A star marks what is adsorbed. Each fragment is alone in its cell on a clean face, where a film that grows is crowded and rough. Energies are electronic, with no zero-point energy unless they say so. The slab is Rh64, with its lowest 32 atoms held, in a cell of 1.01 nm² by 22.5 Å, with a dipole correction. Its k-mesh is 2×2 shifted for structures and 3×3 shifted for energies, which are extrapolated from a Gaussian smearing of 0.2 eV. Each energy had a search for lower electronic states. rev-vdW-DF2's also tested for a magnet, and the other methods have spin only where it found one. Free molecules and solids were relaxed in rev-vdW-DF2 too, in cells and meshes of their own, and each method has one cutoff for them and the slab. Atoms count as bonded within 1.22 times the sum of their covalent radii plus 0.1 Å, and hollows of different stacking aren't told apart. Wavenumbers are with the slab held still, so by the reduced mass the stretch of a bond to one of its atoms is too low, by up to about half where that atom is much the lighter.", "search": "The learned potential PET-MAD relaxed 112 starts, which were made by docking it at random sites. It then tried 64 changes to the lowest. Another learned potential relaxed 144 more starts. DFT relaxed 3 of the proposed structures.", "known_errors": ["Against 9 binding energies of H, O and small molecules on Ru, Rh and Ir, derived from measurements, the mean absolute error was 0.33 eV (29% of the mean size) in rev-vdW-DF2, 0.49 (43%) in r²SCAN+rVV10, 0.33 (29%) in optB88-vdW and 0.29 (25%) in RPBE. In rev-vdW-DF2, all of them were too strong. RPBE's error is mostly that of NH₃ and two alkanes, which it binds too weakly or not at all. In rev-vdW-DF2, 7 differences between them of over 0.2 eV (0.61 on average) were 25% off, and 100% had the right sign. So rev-vdW-DF2 missed our pass mark (0.2 eV and 25%, with differences under 50% off and 85% right in sign). Trends between faces are barely tested. No measured case had a halogen, a precursor or a large ligand, or was on Mo or a compound.", "In all 26 whole reactions that were checked against tabulated enthalpies (of metal halides, carbonyls and RuO₄), all four methods put the way from the gaseous precursor to the film too far uphill, by a mean 1.6 to 1.9 eV a molecule (47% to 57% of the mean size). Their spread doesn't show this error, and how it's shared among the steps is unknown.", "A random 75 early fragments were searched again, about three times as hard and from another seed. In rev-vdW-DF2 that found a state over 0.1 eV lower (3% of a mean formation energy) in 6 of them, by at most 0.8 eV. The larger ones among them had had about 50 to 65 starts on PET-MAD, where later ones have 112."], "first_starts_that_became_something_else_on_PET-MAD": {"AlCl* + Cl*": 11}, "formation_energy_eV": {"reaction": "Al(solid) + 2 HCl(g) → AlCl2* + H2(g)", "rev-vdW-DF2": -4.05, "r²SCAN+rVV10": -4.37, "optB88-vdW": -4.27, "RPBE": -3.21, "range": "1.16 eV, 29% of their mean size (0.32 eV without RPBE)", "signs": "agree"}, "in_rev-vdW-DF2": {"bonded": "Al to 3 Rh; Cl to 1 Rh", "bonds_to_the_slab_Å": {"Al1–Rh(s)": [2.46, 2.46, 2.9], "Cl2–Rh(s)": [2.46]}, "own_bonds_Å": {"Al1–Cl2": 2.26, "Al1–Cl3": 2.11}, "bader_charge_e": 0.67, "bader_charges_e": {"Al1": 2.1, "Cl2": -0.64, "Cl3": -0.79}, "work_function_eV": {"clean": 5.43, "with_it": 5.82}, "d_band_centre_of_the_bonded_atoms_when_clean_eV": -1.77, "largest_move_of_a_slab_atom_Å": 0.1, "wavenumbers_cm-1": "38 42 63 78 157 177 211 350 531", "poses_and_their_eV_above_it_on_the_structures_mesh": [["Al to 3 Rh; Cl to 1 Rh", 0.0], ["Al to 3 Rh; Cl to 1 Rh", 0.02]], "structure_Å": "Al1 0.00 0.00 2.03; Cl2 -0.03 2.20 2.56; Cl3 0.00 -1.15 3.80; Rh(s) -1.40 -0.20 0.02; Rh(s) 1.40 -0.20 0.02; Rh(s) 0.00 2.17 0.10"}, "doubts": ["Some of these results are doubtful; see the notes after them."], "notes_on_the_results": {"doubts": ["In DFT 1 of its 3 starts didn't stay whole, and the lowest of those became AlCl* + Cl*, so this minimum may be a high and short-lived one, whose energy is no guide to how strongly the face binds it."]}, "run_times": ["a search for a fragment's poses with the learned potential PET-MAD (67 atoms): 297 s on 16 vCPUs (Intel Xeon).", "relaxations with a learned potential, and not DFT (67 atoms): 14 s on one shared H100.", "rev-vdW-DF2 relaxation of a slab, 4 runs (64 to 67 atoms): 27 to 98 s each on 16 vCPUs (AMD EPYC).", "rev-vdW-DF2 single point on a slab, with a search for lower electronic states, 3 runs (64 to 67 atoms): 21 to 343 s each on 16 vCPUs (AMD EPYC, Intel Xeon).", "r²SCAN+rVV10 single point on a slab, with a search for lower electronic states, 2 runs (64 to 67 atoms): 103 to 253 s each on 16 vCPUs (AMD EPYC, Intel Xeon).", "optB88-vdW single point on a slab, with a search for lower electronic states, 2 runs (64 to 67 atoms): 43 to 90 s each on 16 vCPUs (AMD EPYC, Intel Xeon).", "RPBE single point on a slab, with a search for lower electronic states, 2 runs (64 to 67 atoms): 26 to 34 s each on 16 vCPUs (AMD EPYC).", "rev-vdW-DF2 force constants of an adsorbate by finite differences in the DFT code (67 atoms): 624 s on 16 vCPUs (Intel Xeon)."]}